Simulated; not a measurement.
{"formula": "C2H2N6", "space_group": "P2_1/c", "property": "spin–orbit splittings at the band edges", "method": {"name": "r²SCAN with spin–orbit coupling", "program": "dft", "known_error": "In our tests on 11 semiconductors with no atom heavier than tellurium, r²SCAN's split-off energies were typically 5% under the measured ones (in Carrier and Wei, arXiv:cond-mat/0403409), while its gaps are usually too narrow, and its spin splittings have had only one test against measurement (Sakano et al., arXiv:1205.3005)."}, "notes": ["The bands, and so the gap, were made self-consistent with spin–orbit coupling, with no atom moved.", "The crystal has an inversion, which with time reversal keeps every level twofold, so no band's spins are split.", "Coordinates of k are in the reciprocal axes of the conventional cell.", "The remaining notes are on the crystal's structure and ground state.", "In a crystal of molecules, the gap in r²SCAN+rVV10 was typically 35 to 45% narrower than by G₀W₀ in our tests."], "values": {"r²SCAN_gap_without_the_coupling_eV": 3.62, "r²SCAN_gap_with_the_coupling_eV": 3.62, "valence_top_at": "Γ", "conduction_bottom_at": "zone-boundary point k = (0.5, 0, 0)", "valence_spin_splitting_meV": 0, "valence_spin_splitting_coefficient_α_eV_Å": 0, "conduction_spin_splitting_meV": 0, "conduction_spin_splitting_coefficient_α_eV_Å": 0}, "structure": {"cell": {"a": 3.461, "b": 11.867, "c": 5.154, "beta": 117.92}, "sites": [["C", "4e", 0.013, 0.0101, 0.136], ["H", "4e", 0.0143, 0.1779, 0.3114], ["N", "4e", 0.0169, 0.6675, 0.5927], ["N", "4e", 0.0306, 0.5879, 0.7749], ["N", "4e", 0.0099, 0.1232, 0.1553]], "relaxed_in": "r²SCAN+rVV10", "starting_structure": "a measured one from the Crystallography Open Database"}, "ground_state": {"method": "r²SCAN+rVV10", "program": "dft", "energy_above_hull_meV_per_atom": 412, "magnetic_order": "none"}, "notes_on_the_results": {"notes": ["Without the coupling, neither edge is a threefold level that lies clear of the other bands, so no split-off energy is given.", "The remaining notes are on the crystal's structure and ground state.", "Its volume ends 6% smaller than in the measured structure from which it began. The calculation leaves out thermal and zero-point expansion."]}, "run_times": {"this_property": ["r²SCAN single point, 2 runs (20 atoms): 10 s (192 k-points) and 21 s (60 k-points) on 4 vCPUs.", "r²SCAN single point with band energies, 2 runs (20 atoms, 60 k-points): 7 s (bands at 10 k-points) and 33 s (bands at 124 k-points) on 4 vCPUs (Intel Xeon).", "r²SCAN+SOC single point with band energies (20 atoms, 60 k-points, with a search for the band edges over many further k-points): 14 s on 16 vCPUs (Intel Xeon).", "Together these used 8.5 vCPU-minutes."]}}